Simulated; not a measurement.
{"property": "core-level binding energies and their shifts (XPS)", "surface": "fluorinated monoclinic HfO₂(001), with 7.6 bridging F per nm²", "species": "BCl3 (boron trichloride), adsorbed whole. 1 of its Cl is bonded to 1 Hf of the surface; its B is bonded to 1 O of the surface.", "structure_from": "r²SCAN+rVV10 in our DFT code relaxed it, after a search with a learned potential. It's the lowest structure found in which the adsorbate stays whole, and its reactions, which may lead lower, weren't searched for. In that functional it lies at -1.46 eV from the clean slab and the free adsorbate.", "series": ["Core levels after adsorption of chlorinating gases on fluorinated monoclinic HfO₂(001), with 7.6 bridging F per nm², changing the gas", "Core levels after adsorption of BCl3 on monoclinic HfO₂(001), changing how the surface is ended"], "slab": "The slab was cut from the bulk crystal, with 4 trilayers, of which the lowest is held. Water was split on it, at places that were sought with the learned potential PET-MAD and ranked in r²SCAN+rVV10, and each OH was then replaced by F. Its back has the same ending, which is held too. Here its cell has 16 F, 56 O, 32 Hf, B and 3 Cl in all, on 1.06 nm², which makes 0.95 of the added species per nm². A form in which half of the F have changed places with O is lower by about 0.01 eV for each F. The clean face is metastable, as a rearranged form of a slab of 104 atoms lies about 0.2 eV lower in r²SCAN+rVV10.", "definition": "A binding energy is the energy that takes one electron out of that atom's core shell, with the other electrons relaxed and the nuclei held, as in the main line of an X-ray photoelectron spectrum (XPS). It counts from the clean face's vacuum level, with the substrate's own lines held where they are on the clean face, as spectra are aligned in practice. A measured spectrum counts from the sample's Fermi level, and so lies several eV lower, so it's the distances between the lines here, the substrate's included, that compare with one. A shift is this line less the other, so that a positive one is a higher binding energy. Its initial-state part is the change in the depth of the shell's Kohn–Sham level without a hole, and its final-state part is the rest, which is negative where the hole is better screened. Satellites, multiplets and vibrations are left out.", "method": "Plane-wave PAW DFT in VASP 6.6.1, in r²SCAN, HSE06 and PBEsol, all on that one structure, with a cutoff of 450 eV, real-space projectors, Gaussian smearing of 0.05 eV, the Γ point, and the Coulomb kernel cut off across the vacuum. The PAW files are F, O, Hf_sv_GW, B and Cl_GW. Each energy is the difference of two self-consistent total energies, with and without the hole (ΔSCF). The hole is spherical and has no spin, and the rest of the core is frozen. The runs have no spin. The electron leaves the slab. Our own classical correction turns the thin slab, with a hole in every cell, into a thick solid with one hole. It treats the hole as a charge in a layered dielectric (after Komsa and Pasquarello, Phys. Rev. Lett. 110, 095505, 2013), whose permittivity is the slab's own answer to a field in r²SCAN. With a hole the bands' fillings are held, with few or no empty bands, so VASP's warnings of too few bands and of their order are expected. The energy is minimised until a step gains under 3 meV, or for at most 16 steps (twice, if those still gain over 30), in PBEsol from the ground state's orbitals, and then in each other functional from the last one's. That aims at the state which grows out of the ground state, though where the hole pulls an empty level down, electrons can drift into it. Charges are Bader's, from critic2, and count the hole's own. They're only a rough guide to a shift, since a hole makes its atom's basin swell, and the border between two atoms of one element moves easily. So a species' gain of Bader electrons overstates what the hole draws from the slab, most of all where its atom is bonded to the surface. A bond here is a distance within about 0.4 Å of the sum of two covalent radii.", "scale": "The calculation gives only differences, so each functional is made to match one measured line of each element, which no shift depends on: B 1s at 199.98 eV in BCl3 gas (as given by Beach, 1985); Cl 2p3/2 at 207.39 eV in HCl gas (as given by Beach, 1985); Hf 4f7/2 at 14.2 eV from the Fermi level in hafnium (as given by the X-Ray Data Booklet), with HSE06 made to match r²SCAN on HfCl4 gas instead; O 1s at 539.9 eV in H2O gas (as given by Ozaki et al., 2016). ", "known_errors": "Our lab check was on OH, water and small molecules on oxides, half of them on TiO₂. r²SCAN missed 14 measured shifts between two lines of one element in one sample by 0.30 eV on average, or 11% of their mean size (HSE06 by 0.31 eV and PBEsol by 0.29 eV), and by 1.1 at most, and had the right sign in 14 of the 14 of 0.2 eV or more. It missed 4 distances between lines of unlike elements by 0.34 eV on average, or 0.16% (HSE06 by 0.26 eV and PBEsol by 0.53 eV), and by 0.5 at most. That met our own marks. It had no case like this one, with such a species on this sort of substrate, so these values' errors may be larger. A transition metal's own line in a compound is less sure: r²SCAN missed 6 measured shifts of Ti, Cr, Fe and Co between gases by 0.45 eV on average, or 18% (HSE06 by 0.30 eV). The scale of Hf is set in a metallic crystal, and carries over to other materials less well. On such scales r²SCAN's binding energies of gases were off from measurements by -0.1 to +0.1 eV for Sn, -1.2 to -0.3 eV for Ti, -1.1 to -0.3 eV for Cr, +0.3 to +0.4 eV for Fe and +0.2 to +0.9 eV for Co (at most 0.3%), and no other element was tested. A distance between such a line and another element's has that error too, and shifts between like compounds should be surer. On the molecules by which we chose the PAW files, r²SCAN's shifts differed on average from those of all-electron PySCF, whose whole core relaxes, by 0.10 eV for B (3%; 5 molecules; 0.12 eV in the final-state part alone), 0.09 eV for Cl (3%; 7 molecules; 0.03 eV in the final-state part alone), 0.04 eV for Hf (2%; 3 molecules; 0.25 eV in the final-state part alone) and 0.03 eV for O (2%; 8 molecules; 0.05 eV in the final-state part alone). In tests on a few insulators and semiconductors, a line moved by 0.03 eV on average and 0.16 at most with the holes twice as far apart, at the same coverage (21 holes, in PBEsol); by 0.03 eV on average and 0.10 at most with a thicker slab (9 holes, in PBEsol); by 0.01 eV on average and 0.08 at most with a finer k-mesh (15 holes, in PBEsol); by 0.03 eV on average and 0.13 at most with a cutoff of 600 eV and exact projectors (9 holes, in r²SCAN). Between our thin slabs of one compound, the distance of the substrate's own lines from each other varies by up to about 0.4 eV (0.7 in SrTiO₃). No shift of a surface species from a free molecule was checked against measurements, and such a one also has the error of the face's vacuum level. The lines are for this coverage, and include the field of the species in the other cells. In three PBEsol tests outside metals, a quarter of the coverage moved a line by 0.14 to 0.37 eV, or 14 to 27% of the species' change to the vacuum level. A line also depends on its structure: bonds 0.02 Å shorter moved one molecule's Hf 4f by 0.22 eV.", "doubts_on_the_structure": ["It counts as whole, but has 1 B–Cl bond stretched by over 18%, and so has gone part of the way to a reaction."], "substrate": {"about": "Its own lines are of a hole on one atom near the clean slab's middle, which is only 5 Å under its outermost atoms, moved by their initial-state shifts to the mean of that element's atoms there.", "binding_energy_eV": {"Hf 4f7/2": {"r²SCAN": 22.56, "HSE06": 22.59, "PBEsol": 22.15}, "O 1s": {"r²SCAN": 536.44, "HSE06": 536.48, "PBEsol": 536.52}}, "standard_deviation_of_those_atoms'_levels_in_r²SCAN_eV": {"Hf": 0.04, "O": 0.17}, "electronic_permittivity_in_the_slab's_middle_in_r²SCAN": 4.3, "change_of_the_vacuum_level_from_the_clean_face's_in_r²SCAN_eV": 0.86}, "lines": [{"line": "B 1s", "atom": "B1", "which_is": "B in BCl3, bonded to 3 Cl, and to O of the surface", "atoms_like_it_with_itself": 1, "bond_lengths_ang": {"Cl": [1.8, 1.81, 2.12], "surface O": [1.45]}, "height_over_the_clean_face's_outermost_heavy_atom_ang": 1.3, "binding_energy_eV": {"r²SCAN": 198.2, "HSE06": 198.2, "PBEsol": 198.19}, "shifts": [{"from": "free BCl3's B bonded to 3 Cl", "eV": {"r²SCAN": -1.78, "HSE06": -1.78, "PBEsol": -1.79}, "initial-state_part_in_r²SCAN_eV": -0.46, "final-state_part_in_r²SCAN_eV": -1.32}], "in_r²SCAN": {"bader_charge_without_and_with_the_hole_e": [2.12, 0.99], "species'_gain_of_bader_electrons_with_the_hole": 0.44, "correction_for_the_hole's_images_already_included_eV": 3.35}}, {"line": "Cl 2p3/2", "atom": "Cl2", "which_is": "Cl in BCl3, bonded to B, and to Hf of the surface", "atoms_like_it_with_itself": 1, "bond_lengths_ang": {"B": [2.12], "surface Hf": [2.55]}, "height_over_the_clean_face's_outermost_heavy_atom_ang": 1.5, "binding_energy_eV": {"r²SCAN": 204.39, "HSE06": 204.43, "PBEsol": 204.41}, "shifts": [{"from": "free BCl3's Cl bonded to B", "eV": {"r²SCAN": -2.48, "HSE06": -2.46, "PBEsol": -2.46}, "initial-state_part_in_r²SCAN_eV": -0.77, "final-state_part_in_r²SCAN_eV": -1.71}], "in_r²SCAN": {"bader_charge_without_and_with_the_hole_e": [-0.61, 0.07], "species'_gain_of_bader_electrons_with_the_hole": 0.2, "correction_for_the_hole's_images_already_included_eV": 3.29}}, {"line": "Cl 2p3/2", "atom": "Cl3", "which_is": "Cl in BCl3, bonded to B", "atoms_like_it_with_itself": 2, "bond_lengths_ang": {"B": [1.8]}, "height_over_the_clean_face's_outermost_heavy_atom_ang": 2.3, "binding_energy_eV": {"r²SCAN": 204.3, "HSE06": 204.33, "PBEsol": 204.31}, "shifts": [{"from": "free BCl3's Cl bonded to B", "eV": {"r²SCAN": -2.57, "HSE06": -2.56, "PBEsol": -2.56}, "initial-state_part_in_r²SCAN_eV": -1.42, "final-state_part_in_r²SCAN_eV": -1.15}], "in_r²SCAN": {"bader_charge_without_and_with_the_hole_e": [-0.7, 0.05], "species'_gain_of_bader_electrons_with_the_hole": 0.13, "correction_for_the_hole's_images_already_included_eV": 3.46}}, {"line": "Hf 4f7/2", "atom": "Hf4", "which_is": "surface Hf bonded to 4 O and 2 F, and to Cl of the species", "atoms_like_it_with_itself": 1, "bond_lengths_ang": {"O": [2.03, 2.11, 2.14, 2.23], "F": [2.08, 2.09], "species Cl": [2.55]}, "height_over_the_clean_face's_outermost_heavy_atom_ang": -1.0, "binding_energy_eV": {"r²SCAN": 23.07, "HSE06": 23.14, "PBEsol": 22.61}, "shifts": [{"from": "the substrate's own line", "eV": {"r²SCAN": 0.51, "HSE06": 0.55, "PBEsol": 0.46}, "initial-state_part_in_r²SCAN_eV": 0.35, "final-state_part_in_r²SCAN_eV": 0.16}], "in_r²SCAN": {"bader_charge_without_and_with_the_hole_e": [2.67, 2.8], "correction_for_the_hole's_images_already_included_eV": 3.01}}, {"line": "O 1s", "atom": "O5", "which_is": "surface O bonded to 2 Hf, and to B of the species", "atoms_like_it_with_itself": 1, "bond_lengths_ang": {"Hf": [2.09, 2.11], "species B": [1.45]}, "height_over_the_clean_face's_outermost_heavy_atom_ang": -0.1, "binding_energy_eV": {"r²SCAN": 537.2, "HSE06": 537.24, "PBEsol": 537.23}, "shifts": [{"from": "the substrate's own line", "eV": {"r²SCAN": 0.76, "HSE06": 0.76, "PBEsol": 0.72}, "initial-state_part_in_r²SCAN_eV": 0.17, "final-state_part_in_r²SCAN_eV": 0.59}], "in_r²SCAN": {"bader_charge_without_and_with_the_hole_e": [-1.44, -0.87], "correction_for_the_hole's_images_already_included_eV": 3.13}}], "agreement_of_the_functionals": {"shifts_whose_sign_they_agree_on": 5, "shifts_whose_sign_they_disagree_on": 0, "their_mean_span": "0.04 eV, or 2% of the shifts' mean size"}, "clean_face's_top_atoms'_binding_energies_in_r²SCAN_eV": ["Hf bonded to 4 O and 2 F, 1.1 Å deep: 22.73", "O bonded to 2 Hf, 0.2 Å deep: 535.68", "Hf bonded to 5 O and 2 F, 1.4 Å deep: 22.87", "O bonded to 3 Hf, 1.7 Å deep: 536.38", "O bonded to 4 Hf, 2.5 Å deep: 536.84"], "structure": {"about": "In Å, with z along the outward normal. The atoms with lines are numbered, and the rest of the species and the slab's nearest atoms follow.", "cell_ang": [[10.179, 0.0, 0.0], [0.0, 10.368, 0.0], [0.0, 0.0, 23.0]], "atoms": ["B1 0.00 0.00 0.00", "Cl2 2.05 -0.52 0.12", "Cl3 -0.23 1.52 0.93", "Hf4 1.55 -1.02 -2.33", "O5 -0.02 0.07 -1.45", "Cl -1.01 -1.33 0.70", "O 2.81 0.40 -3.05", "F 0.56 -2.59 -1.38", "Hf -0.59 1.55 -2.82", "F 3.23 -2.24 -2.10", "O 1.01 -2.48 -3.80", "O 0.47 0.03 -3.98", "F 0.65 2.58 -1.49", "O -2.27 0.43 -3.09", "F -1.88 -2.23 -2.11", "Hf -0.51 -3.73 -2.76", "Hf 2.08 1.11 -4.98", "F -1.87 2.99 -2.00", "Hf -0.13 -1.51 -5.42"]}, "run_times": ["the ground state of a slab in VASP, in PBEsol and then r²SCAN and then HSE06, with its answer to a field (108 atoms): 2,308 s on 16 vCPUs (AMD EPYC).", "a core hole of a slab in VASP, in PBEsol and then r²SCAN and then HSE06, 5 runs (108 atoms): 998 to 1,950 s each on 16 vCPUs (AMD EPYC, Intel Xeon)."]}